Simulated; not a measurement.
{"formula": "BaSrTi2N4", "space_group": "P4mm", "property": "Seebeck coefficient against doping and temperature", "of": {"carriers": "electrons"}, "method": {"name": "Boltzmann equation at a constant relaxation time, on r²SCAN's bands with spin–orbit coupling", "program": "The DFT code and BoltzTraP2 26.3.1", "known_error": "In our only tests with gaps over 1 eV in r²SCAN, on three oxides and TiCoSb, whose gaps reach 2.2 eV, it fell short of all 14 measured coefficients, typically by a third."}, "notes": ["BoltzTraP2 interpolated the bands from 298 k-points that symmetry leaves distinct, and misses further points near the edges by about 1 meV.", "Each mass is that of one parabolic band with as many electrons and the same conductivity or Seebeck coefficient. Those are of the electrons alone, and count the undoped crystal's own among them.", "While one sign of carrier conducts, the coefficient depends on how the relaxation time changes with energy, and not on its length. The second set of values has scattering in proportion to the density of states, which in doped crystals missed measurements by more, nearly always falling short, and sometimes had the wrong sign.", "The highest power factor is sought among the dopings of 10¹⁷ to 10²¹ per cm³ that give the coefficient the carriers' own sign, and leave the Fermi level within 0.5 eV of the gap.", "Doping only moves the Fermi level in the static crystal's bands, which is crude at 10²¹ per cm³. Phonon drag and polarons are left out, and whether the crystal can be so doped or so heated isn't calculated.", "The remaining notes are on the crystal's structure and ground state.", "The gap in r²SCAN is typically 20 to 30% too narrow, by our tests."], "caution": "Some of these results are doubtful; see the notes after them.", "structure": {"cell": {"a": 3.935, "c": 7.887}, "sites": [["Ba", "1a", 0, 0, 0], ["Sr", "1b", 0.5, 0.5, 0.3329], ["Ti", "1a", 0, 0, 0.5777], ["Ti", "1b", 0.5, 0.5, 0.743], ["N", "1a", 0, 0, 0.3464], ["N", "1b", 0.5, 0.5, 0.973], ["N", "2c", 0.5, 0, 0.6579]], "relaxed_in": "r²SCAN", "starting_structure": "a calculated one from the Open Quantum Materials Database"}, "values": {"net_doping_per_cm3": [1e+18, 1e+19, 1e+20, 1e+21], "seebeck_coefficient_microvolt_per_K": {"300 K": [-459, -261, -77, null], "600 K": [-520, -322, -129, null], "900 K": [-522, -359, -164, null]}, "seebeck_coefficient_with_scattering_by_density_of_states_microvolt_per_K": {"300 K": [-450, -252, -68, null], "600 K": [-508, -310, -116, null], "900 K": [-534, -343, -147, null]}, "seebeck_coefficient_by_axis_microvolt_per_K": {"a": {"300 K": [-459, -261, -77, null], "600 K": [-520, -322, -129, null], "900 K": [-523, -359, -164, null]}, "c": {"300 K": [-378, -182, -32, null], "600 K": [-454, -261, -99, null], "900 K": [909, -97, -255, null]}}, "conductivity_over_relaxation_time_1e18_per_ohm_m_s": {"300 K": [0.085, 0.84, 7.8, null], "600 K": [0.079, 0.78, 7.4, null], "900 K": [0.079, 0.73, 6.9, null]}, "conductivity_over_relaxation_time_by_axis_1e18_per_ohm_m_s": {"a": {"300 K": [0.13, 1.3, 12, null], "600 K": [0.12, 1.2, 11, null], "900 K": [0.12, 1.1, 10, null]}, "c": {"300 K": [6.3e-06, 5.4e-05, 0.0002, null], "600 K": [3.2e-06, 3e-05, 0.00018, null], "900 K": [5.6e-05, 2.9e-05, 0.0002, null]}}, "undoped_seebeck_coefficient_microvolt_per_K": {"600 K": -487, "900 K": -279}, "undoped_seebeck_coefficient_with_scattering_by_density_of_states_microvolt_per_K": {"600 K": -925, "900 K": -623}, "undoped_seebeck_coefficient_by_axis_microvolt_per_K": {"a": {"600 K": -494, "900 K": -283}, "c": {"600 K": 1170, "900 K": 850}}, "undoped_conductivity_over_relaxation_time_1e18_per_ohm_m_s": {"600 K": 0.00044, "900 K": 0.025}, "undoped_conductivity_over_relaxation_time_by_axis_1e18_per_ohm_m_s": {"a": {"600 K": 0.00066, "900 K": 0.037}, "c": {"600 K": 5.1e-06, "900 K": 0.00022}}, "undoped_carriers_of_each_sign_per_cm3": {"600 K": 4400000000000000.0, "900 K": 2.6e+17}, "fermi_level_above_the_conduction_band_bottom_eV": {"300 K": [-0.08, -0.02, 0.08, null], "600 K": [-0.21, -0.09, 0.07, null], "900 K": [-0.35, -0.17, 0.05, null]}, "conductivity_mass_in_electron_masses": {"300 K": [0.33, 0.33, 0.36, null], "600 K": [0.36, 0.36, 0.38, null], "900 K": [0.38, 0.39, 0.41, null]}, "seebeck_mass_in_electron_masses": {"300 K": [0.77, 0.75, 0.58, null], "600 K": [0.62, 0.61, 0.53, null], "900 K": [0.55, 0.54, 0.5, null]}, "highest_power_factor_over_relaxation_time_1e10_W_per_m_K2_s": {"300 K": 7.1, "600 K": 13, "900 K": 19}, "doping_at_that_power_factor_per_cm3": {"300 K": 3e+19, "600 K": 6e+19, "900 K": 9e+19}, "seebeck_coefficient_at_that_power_factor_microvolt_per_K": {"300 K": -170, "600 K": -172, "900 K": -173}, "gap_of_these_bands_eV": 1.09}, "ground_state": {"method": "r²SCAN", "program": "dft", "energy_above_hull_meV_per_atom": 14, "magnetic_order": "none"}, "notes_on_the_results": {"notes": ["The undoped crystal's own electrons and holes change the coefficient by 10 μV/K or more up to 10¹⁸ per cm³ at 900 K, and the second set's often at heavier doping and lower temperature too. Those values hang on the gap, and on giving electrons and holes the same relaxation time. r²SCAN usually makes a gap too narrow. HSE06 gives these bands a gap of 1.83 eV.", "The bands have a gap of 1.09 eV, against a gap of 1.12 eV without spin–orbit coupling.", "Within 0.3 eV of their bottom, the conduction bands have minima at Γ (one valley).", "The undoped values hang on the gap, and the coefficient above all on the assumption that electrons and holes have the same relaxation time. At 600 K they hold only for a perfect crystal, since a real one's defects can outnumber so few carriers. At 600 K the coefficient can be tens of μV/K off, since the sums count no state over 18 kT from the Fermi level. At 300 K the gap is too wide for the sums to give them.", "A null Seebeck coefficient at one doping is where the Fermi level would lie over 0.5 eV beyond the gap, which wasn't calculated.", "The values without an axis are for grains of all orientations side by side. It can conduct under 5% as well along c as it does at best, so the coefficient there is of little use, and a few carriers of the other sign can set it."]}, "run_times": {"this_property": ["r²SCAN+SOC single point with band energies, 3 runs (8 atoms, 64 k-points): from 11 s (bands at 126 k-points) to 15 s (bands at 168 k-points) on 16 vCPUs, summing to 40 s.", "BoltzTraP2, band interpolation and Boltzmann transport (8 atoms, 12 bands, 298 irreducible k-points): 6 s on 4 vCPUs (AMD EPYC).", "BoltzTraP2, band interpolation and search for valleys (8 atoms, 12 bands, 298 irreducible k-points): 3 s on 4 vCPUs (AMD EPYC).", "Together these used 11 vCPU-minutes."]}}